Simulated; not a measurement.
{"formula": "HgTe", "space_group": "P3_221", "property": "surface energy and band edges", "of": {"face": "(1 0 -1 2)", "termination": "Te, with Hg3Te at 0.43 Å beneath it as cut"}, "method": {"name": "r²SCAN+rVV10 on a slab, with HSE06 for the band edges that are marked so", "program": "dft", "known_error": "In our tests on ten faces, ionisation energies were on average 0.4 eV off in HSE06 and 0.8 in r²SCAN, and up to 1.1 and 1.7 too low (MgO), and seven faces' affinities 0.3 and 0.4 eV off on average, and up to 0.9 and 1.2; the surface energy is untested."}, "notes": ["The cut breaks 6.8 Hg–Te (2.73 to 3.19 Å) bonds per nm², for the two new faces together.", "The slab is bare and stoichiometric. A learned potential (PET-OMat) chose its cut and starting positions, from which r²SCAN+rVV10 relaxed it, with its middle held. A reconstruction may have been missed.", "The values leave out spin–orbit coupling.", "The remaining notes are on the crystal's structure and ground state.", "Without spin–orbit coupling, a narrow gap in r²SCAN+rVV10 of a compound of Sb, Te, Hg or Tl can be too wide as well as too narrow."], "caution": "Some of these results are doubtful; see the notes after them.", "values": {"surface_energy_J_per_m2": 0.32, "ionisation_energy_eV": 5.02, "electron_affinity_eV": 4.33, "ionisation_energy_hse06_eV": 5.18, "electron_affinity_hse06_eV": 4.22, "gap_at_face_eV": 0.69, "tensile_surface_stress_averaged_over_directions_N_per_m": 0.3, "outer_atoms_move_out_from_slab_middle_A": {"Te": 0.66}}, "measured": ["Measured on HgTe (F-43m): electron affinity 5.5 eV.", "Measured on HgTe (F-43m): ionisation energy 5.5 eV (photoelectric threshold)."], "structure": {"cell": {"a": 4.558, "c": 10.284}, "sites": [["Hg", "3a", 0.3374, 0, "2/3"], ["Te", "3b", 0.4695, 0, "1/6"]], "relaxed_in": "r²SCAN+rVV10", "starting_structure": "a calculated one from the Materials Project", "slab": {"atoms": 42, "thickness_A": 21.9, "surface_cell": {"a": 4.56, "b": 12.96, "gamma": 90.0}}}, "ground_state": {"method": "r²SCAN+rVV10", "program": "dft", "energy_above_hull_meV_per_atom": 9, "magnetic_order": "none"}, "notes_on_the_results": {"notes": ["Relaxing moves Hg atoms by up to 1.2 Å, so the values are of a face that has rearranged, and may no longer end as it was cut.", "The remaining notes are on the crystal's structure and ground state.", "The crystal lies 9 meV per atom above another structure of this formula, a measured one (COD 1537778) in space group F-43m."]}, "run_times": {"this_property": ["The learned potential PET-OMat, first guess at the structure, which DFT may not use (6 atoms): 8 s on 4 vCPUs (AMD EPYC).", "The learned potential PET-OMat, screening and relaxations of candidate slabs, 3 runs (at most 128 atoms): from 81 s (1 face) to 4.6 min (13 faces) on 16 vCPUs (AMD EPYC), summing to 7.3 min.", "r²SCAN+rVV10 relaxation in a fixed cell, 6 runs (cell with vacuum): from 51 s (24 atoms, 15 k-points, 6 steps) to 1.8 min (42 atoms, 10 k-points, 5 steps) on 16 vCPUs (AMD EPYC), summing to 7.4 min.", "r²SCAN+rVV10 single point, 9 runs (cell with vacuum): from 21 s (30 atoms, 8 k-points) to 68 s (42 atoms, 21 k-points) on 16 vCPUs (AMD EPYC), summing to 5.4 min.", "r²SCAN+rVV10 single point, 4 runs: from 25 s (6 atoms, 180 k-points) to 50 s (24 atoms, 8 k-points, cell with vacuum) on 4 vCPUs (AMD EPYC), summing to 2.2 min.", "r²SCAN+rVV10 single point with band energies, 3 runs (cell with vacuum): from 1.8 min (36 atoms, 21 k-points, bands at 18 k-points) to 2.1 min (42 atoms, 21 k-points, bands at 18 k-points) on 16 vCPUs (AMD EPYC), summing to 5.7 min.", "r²SCAN+rVV10 single point with band energies, 2 runs (6 atoms, bands at 1 k-point): 9 s (108 k-points) and 9 s (144 k-points) on 4 vCPUs (AMD EPYC).", "HSE06 single point with band energies (6 atoms, 108 k-points, bands at 4 k-points): 29 s on 16 vCPUs (AMD EPYC).", "HSE06 single point, 3 runs (cell with vacuum): from 15 min (24 atoms, 8 k-points) to 3.3 h (30 atoms, 8 k-points) on 16 vCPUs (AMD EPYC), summing to 3.9 h.", "Together these used 69 vCPU-hours.", "These runs were for 3 cuts of its faces together."]}}